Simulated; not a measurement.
{"formula": "MnV5Cl12", "space_group": "C2/m", "property": "altermagnetism and spin splitting", "method": {"name": "r²SCAN+U+rVV10 (U = 1.7 eV on Mn and 1 eV on V)", "program": "dft", "known_error": "Its classing of a given order agreed with a second analysis for all 137 antiferromagnets in our tests, so it is as sure as the calculated order and structure."}, "notes": ["These values belong to the calculated collinear order, which may well not be the real one, and another order would have others.", "In the calculated order, spins are opposed in all of the V2–V2 pairs at 3.58 Å and in all of the V3–V3 pairs at 3.59 Å. An element's sites are numbered as they come in the structure. The real crystal's pattern can be another.", "The remaining notes are on the crystal's structure and ground state.", "A non-collinear magnetic order, of which none was calculated, may be lower.", "In our tests on five chlorides and bromides, the gap in r²SCAN with a U was up to 1.5 eV too narrow.", "r²SCAN+U+rVV10 can choose the wrong magnetic order, or give one to a crystal that really has none."], "caution": "The crystal's structure or ground state is in some doubt; see the notes after the results.", "values": {"is_altermagnet": false, "largest_spin_moment_within_a_sphere_μB": 4.47}, "structure": {"cell": {"a": 6.271, "b": 10.757, "c": 11.814, "beta": 100.37}, "sites": [["Mn", "2a", 0, 0, 0], ["V", "2d", 0, 0.5, 0.5], ["V", "4g", 0, 0.3337, 0], ["V", "4h", 0, 0.1666, 0.5], ["Cl", "4i", 0.1278, 0, 0.381], ["Cl", "4i", 0.2959, 0, 0.8794], ["Cl", "8j", 0.1279, 0.3333, 0.3812], ["Cl", "8j", 0.2111, 0.1693, 0.1201]], "relaxed_in": "r²SCAN+U+rVV10 (U = 1.7 eV on Mn and 1 eV on V)", "starting_structure": "a calculated one from the Alexandria database"}, "ground_state": {"method": "r²SCAN+U+rVV10", "program": "dft", "energy_above_hull_meV_per_atom": 1, "magnetic_order": "antiferromagnetic"}, "notes_on_the_results": {"notes": ["It isn't an altermagnet, since a translation takes one spin's atoms to the other's, which makes the two spins' bands the same at every k-point. None of the orders that were searched is one.", "The remaining notes are on the crystal's structure and ground state.", "In its magnetic order, a distortion strains the crystal by up to 0.9% and shifts atoms by up to 0.02 Å, which is averaged out in the structure that is given."]}}